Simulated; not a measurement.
{"material": "amorphous In₃₈Sn₃₅Zn₂₇ oxide", "family": "amorphous oxide semiconductors", "design": {"base": "Sn", "second": "Zn", "second_percent": 27, "third": "In", "third_percent": 38, "fourth": null, "fourth_percent": 0}, "nominal_atomic_percent": {"In": 14.96, "O": 60.63, "Sn": 13.78, "Zn": 10.63}, "method": "One cell of this glass, which learned potentials quenched from the melt and DFT then relaxed. One cell's values scatter about the glass's. Springs kept the hot anions from pairing. So fast a quench leaves more disorder than a real glass has, and the composition may really crystallise or unmix. VASP then calculated the cells in r²SCAN+rVV10 at one k-point, without spin. A learned potential proposes how the ions follow a strain or a field, and directions in which it slides are pinned. That can leave one cell's modulus a fifth too high. The moduli are Voigt's averages, an upper bound. Neighbours are counted within 1.32 times the cation's usual distance to its three nearest anions, and their means are over the cations. The mean bond length averages each kind of bond's median. The formation energy is from the elements' crystals and molecules, with no correction. The electrons' responses are plain r²SCAN's. The spectrum is of independent electrons on a finer mesh, with the empty bands raised by HSE06's shift. Tauc's line is fitted where α is 30,000 to 200,000 per cm, and no gap is given where it ends well below the cells' lowest transitions. The index is at 633 nm, from ε∞ in a finite field, with that spectrum's dispersion.", "check_against_measurements": {"summary": "Against measurements on dense films and bulk glasses of oxides and oxynitrides, this method's mean error, and its root-mean-square error in a change, were: density 1% low and 5% (45 cases); Young's modulus 18% low and 21% (29 cases); index 1% high and 3% (34 cases); dielectric constant κ 3% low and 37% (76 cases); Tauc gap 13% low and 23% (31 cases, and 1 with no value). Over amorphous materials of all sorts, they were 1% high and 2% for 50 bond lengths, and 1% high and 13% for 53 coordination numbers. No formation energy or thermal conductivity was compared.", "properties": {"density": {"bar": "met", "least_change_taken_as_resolved": "12%"}, "Young's modulus": {"bar": "missed, with an error in a change of 21% (23% among films), against a bar of 11% and 64% for predicting no change", "least_change_taken_as_resolved": "26%"}, "refractive index": {"bar": "missed, with an error in a change of 4.1% among films, against a bar of 3.5% and 19% for predicting no change", "least_change_taken_as_resolved": "7%"}, "dielectric constant κ": {"bar": "missed, with an error in a change of 37% (45% among films), against a bar of 15% and 90% for predicting no change", "least_change_taken_as_resolved": "57%"}, "mean bond length": {"bar": "missed, with an error in a change of 2.7% among films, against a bar of 2% and 22% for predicting no change", "least_change_taken_as_resolved": "4%"}, "mean coordination number": {"bar": "missed, with an error in a change of 13% (15% among films), against a bar of 10% and 69% for predicting no change", "least_change_taken_as_resolved": "17%"}}}, "atoms_in_the_cell": {"In": 16, "O": 63, "Sn": 14, "Zn": 11}, "density_g_per_cm3": 6.36, "youngs_modulus_gpa": 83.981, "mean_coordination": 5.268, "mean_bond_length_angstrom": 2.081, "formation_energy_ev_per_atom": -1.697, "bulk_modulus_gpa": 94.094, "shear_modulus_gpa": 31.076, "failures": [], "structure_from_the_learned_potential": {"cubic_cell_side_angstrom": 11.122, "positions_angstrom": {"In": [[0.277, 7.621, 1.308], [2.803, 3.708, 4.835], [0.278, 3.554, 7.426], [2.056, 0.947, 7.428], [7.732, 3.042, 7.545], [3.021, 5.411, 1.578], [6.608, 2.791, 10.776], [1.677, 11.073, 1.25], [9.867, 10.845, 7.289], [9.733, 10.864, 1.066], [8.414, 8.099, 6.148], [4.921, 8.165, 1.126], [7.839, 10.889, 4.438], [6.224, 5.859, 10.007], [1.099, 8.994, 9.376], [10.285, 2.684, 10.423]], "O": [[3.689, 7.635, 6.29], [10.424, 4.394, 9.088], [2.345, 5.369, 3.664], [8.207, 9.21, 7.931], [7.267, 7.722, 10.078], [8.321, 2.404, 9.561], [3.924, 4.927, 6.565], [2.438, 10.41, 8.638], [5.919, 3.904, 9.086], [0.849, 5.486, 6.479], [0.109, 1.381, 6.658], [4.689, 9.824, 11.085], [9.524, 8.774, 0.747], [4.073, 9.258, 4.311], [1.247, 9.213, 0.354], [10.441, 7.437, 9.234], [8.178, 10.565, 10.588], [7.145, 1.726, 4.464], [10.255, 4.936, 3.495], [7.119, 4.718, 0.317], [4.514, 6.401, 0.039], [4.37, 2.585, 4.075], [0.134, 10.667, 2.829], [5.698, 2.571, 6.925], [8.156, 0.162, 2.334], [10.316, 7.992, 3.085], [2.985, 4.369, 9.389], [1.313, 10.698, 5.152], [6.12, 10.741, 5.537], [10.492, 10.162, 9.158], [9.461, 3.491, 6.376], [6.326, 8.065, 6.315], [3.656, 1.731, 8.718], [10.547, 8.738, 6.404], [9.083, 3.117, 1.17], [5.015, 6.224, 4.324], [1.394, 7.714, 4.487], [9.797, 10.831, 5.109], [7.562, 6.542, 2.469], [0.753, 3.552, 0.601], [7.72, 4.109, 3.322], [7.149, 4.929, 6.264], [6.597, 9.16, 1.773], [11.099, 1.002, 0.401], [9.819, 2.134, 3.504], [5.113, 9.91, 8.171], [1.274, 2.584, 3.872], [1.552, 6.264, 0.276], [5.379, 6.59, 8.272], [2.368, 2.961, 6.746], [2.939, 0.977, 11.033], [9.997, 6.085, 0.748], [3.223, 0.442, 2.508], [3.58, 3.501, 0.987], [3.713, 0.326, 6.037], [3.307, 7.451, 2.198], [6.231, 1.914, 1.535], [1.948, 7.238, 8.684], [9.494, 6.404, 5.776], [0.942, 2.24, 9.116], [8.107, 8.882, 4.254], [5.924, 0.866, 10.101], [8.142, 0.904, 7.309]], "Sn": [[4.135, 11.07, 9.632], [4.709, 9.479, 6.235], [5.345, 1.456, 5.372], [8.583, 5.071, 1.668], [8.309, 8.287, 2.376], [3.381, 7.352, 4.201], [5.529, 6.177, 6.251], [0.049, 9.233, 4.486], [8.763, 4.713, 4.967], [2.288, 2.829, 10.577], [0.065, 1.142, 4.548], [7.937, 2.2, 2.666], [4.202, 3.501, 7.986], [8.977, 8.788, 9.792]], "Zn": [[7.547, 0.465, 9.047], [0.002, 3.331, 2.449], [6.272, 8.403, 8.503], [0.443, 5.977, 4.48], [4.263, 2.026, 2.124], [2.981, 10.871, 4.201], [2.513, 6.327, 7.113], [10.824, 6.88, 7.339], [6.468, 10.768, 0.605], [3.002, 6.317, 9.937], [11.051, 5.711, 10.267]]}}, "structure_relaxed_by_dft": {"cubic_cell_side_angstrom": 11.091, "positions_angstrom": {"In": [[0.267, 7.596, 1.327], [2.805, 3.714, 4.813], [0.277, 3.547, 7.392], [2.046, 0.927, 7.367], [7.72, 3.014, 7.494], [3.016, 5.399, 1.549], [6.613, 2.776, 10.74], [1.697, 11.037, 1.263], [9.863, 10.825, 7.293], [9.717, 10.834, 1.04], [8.4, 8.073, 6.16], [4.904, 8.154, 1.116], [7.85, 10.884, 4.502], [6.201, 5.834, 9.979], [1.082, 8.973, 9.358], [10.251, 2.676, 10.38]], "O": [[3.682, 7.611, 6.262], [10.374, 4.402, 9.034], [2.339, 5.36, 3.632], [8.172, 9.195, 7.936], [7.231, 7.69, 10.072], [8.307, 2.394, 9.497], [3.923, 4.902, 6.53], [2.415, 10.382, 8.614], [5.887, 3.894, 9.072], [0.85, 5.455, 6.447], [0.094, 1.402, 6.636], [4.653, 9.814, 11.064], [9.487, 8.743, 0.763], [4.076, 9.231, 4.284], [1.209, 9.201, 0.364], [10.401, 7.418, 9.238], [8.137, 10.549, 10.571], [7.135, 1.742, 4.459], [10.229, 4.915, 3.465], [7.063, 4.709, 0.349], [4.496, 6.384, 0.042], [4.373, 2.597, 4.044], [0.189, 10.643, 2.859], [5.684, 2.559, 6.905], [8.182, 0.12, 2.376], [10.287, 7.997, 3.107], [2.949, 4.373, 9.34], [1.342, 10.673, 5.2], [6.097, 10.711, 5.515], [10.455, 10.153, 9.172], [9.437, 3.468, 6.321], [6.312, 8.041, 6.312], [3.615, 1.737, 8.698], [10.541, 8.711, 6.432], [9.011, 3.08, 1.121], [5.007, 6.202, 4.3], [1.4, 7.693, 4.491], [9.805, 10.789, 5.113], [7.588, 6.524, 2.546], [0.747, 3.581, 0.575], [7.687, 4.073, 3.3], [7.13, 4.919, 6.242], [6.569, 9.141, 1.776], [11.088, 1.034, 0.445], [9.812, 2.134, 3.484], [5.086, 9.884, 8.148], [1.303, 2.565, 3.841], [1.548, 6.267, 0.267], [5.333, 6.566, 8.258], [2.356, 2.947, 6.708], [2.927, 0.977, 11.006], [9.961, 6.061, 0.749], [3.264, 0.42, 2.498], [3.583, 3.491, 0.961], [3.712, 0.332, 6.025], [3.281, 7.452, 2.176], [6.234, 1.822, 1.513], [1.933, 7.237, 8.628], [9.481, 6.386, 5.749], [0.915, 2.23, 9.088], [8.068, 8.871, 4.286], [5.896, 0.881, 10.035], [8.116, 0.881, 7.242]], "Sn": [[4.115, 11.046, 9.6], [4.701, 9.45, 6.211], [5.333, 1.459, 5.341], [8.551, 5.052, 1.67], [8.275, 8.296, 2.409], [3.374, 7.33, 4.172], [5.513, 6.163, 6.233], [0.073, 9.209, 4.512], [8.73, 4.706, 4.931], [2.28, 2.817, 10.526], [0.087, 1.134, 4.522], [7.935, 2.161, 2.651], [4.189, 3.491, 7.965], [8.938, 8.763, 9.792]], "Zn": [[7.494, 0.428, 8.983], [0.042, 3.322, 2.424], [6.236, 8.382, 8.502], [0.421, 5.974, 4.467], [4.265, 2.023, 2.102], [2.984, 10.848, 4.19], [2.506, 6.3, 7.074], [10.816, 6.852, 7.355], [6.429, 10.786, 0.637], [3.007, 6.326, 9.879], [11.045, 5.664, 10.256]]}}, "run_times": ["melt and quench on the learned potential PET-MAD-S 1.6 (with VASP's single points, to correct its pressure), 6 runs (99 to 104 atoms): 3,234 to 6,185 s each on 16 vCPUs (AMD EPYC, Intel Xeon).", "r²SCAN+rVV10 relaxation in VASP, 6 runs (99 to 104 atoms): 733 to 4,435 s each on 16 vCPUs (AMD EPYC, Intel Xeon).", "r²SCAN response to a field in VASP, 4 runs (99 to 104 atoms): 2,604 to 2,974 s each on 16 vCPUs (AMD EPYC).", "r²SCAN+rVV10 force constants in VASP, 4 runs (99 to 104 atoms): 1,396 to 2,938 s each on 16 vCPUs (AMD EPYC, Intel Xeon).", "r²SCAN+rVV10 elastic constants in VASP, 6 runs (99 to 104 atoms): 2,105 to 3,846 s each on 16 vCPUs (AMD EPYC, Intel Xeon).", "HSE06 levels in VASP, 4 runs (99 to 104 atoms): 216 to 316 s each on 16 vCPUs (AMD EPYC, Intel Xeon).", "r²SCAN optical spectrum in VASP, 4 runs (99 to 104 atoms): 1,192 to 1,994 s each on 16 vCPUs (AMD EPYC, Intel Xeon)."]}